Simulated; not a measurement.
{"material": "amorphous Si₀.₇In₀.₃O₁.₈₅ on 4H-SiC", "family": "amorphous insulators on GaN and silicon carbide", "design": {"channel": "4H-SiC", "host": "Si", "guest": "In", "share": 0.3, "nitrogen": 0}, "what": "one cell of amorphous Si₀.₇In₀.₃O₁.₈₅", "formula": "In12O74Si28", "method": "Quenched from the melt with the learned potential PET-MAD, which also gave the vibrations, and relaxed with its cell in r²SCAN (our DFT code). The gap with vibrations is from one snapshot, so its difference from the gap at rest is noisy. A gap is at Γ. It passes over one filled level for every 20 anions, and up to as many empty ones that are spread over fewer than ten atoms. The optical permittivity is from r²SCAN in VASP.", "check_against_measurements": {"summary": "Barriers for holes were compared with 18 photoemission values from three groups, mostly of simple oxides on GaN. A change of insulator within one group's values was 0.63 eV off, against 1.03 eV for predicting no change, but among the metal oxides alone it was hardly better than predicting no change. Barriers for electrons failed the same check (1.6 eV off, no better than no change), and oxynitrides, the interface's own dipole and the other properties are unchecked.", "properties": {"barrier for holes": {"bar": "missed, with an error in a change of 0.63 eV, where 0.5 was allowed and predicting no change gives 1.03", "least_change_taken_as_resolved": "0.65 eV"}}, "failed": {"barrier for electrons": "an error in a change of 1.63 eV, against a bar of 0.50 and 1.60 for predicting no change"}}, "known_limit": "Against 12 measured cases on GaN and SiC, ten of this method's conduction edges were within about 0.8 eV, as often high as low. MgO's was about 3 eV too low, and that of an oxide of Al and Ti 1.5 eV too high. So a change in the barrier for electrons between insulators was no better than predicting none.", "caveats": ["By our own rule, a cell is partly crystallised if its cations' strongest Bragg peak is over half a perfect crystal's. Glassy ones have 0.15 to 0.4 of it, and some lie between.", "The hybrid's gaps of these glasses can miss those of real films by about 2 eV either way. Silica's is 9.9 eV against a measured 8.9 (Afanas'ev and Stesmans, 2000), and MgO's barriers on GaN are 2.3 eV for holes and 0.1 for electrons, against a measured 1.2 and 2.8 (Supardan and colleagues, 2019)."], "quench_ps": 13.8, "partly_crystallised": false, "density_g_cm3": 3.204, "optical_permittivity_zz": 2.514, "gap_ev": {"r2scan": 3.134, "hse06": 4.306, "dielectric_dependent_pbe0": 6.559, "dielectric_dependent_pbe0_with_vibrations": 6.322}, "cations": {"In": {"anions_around": 4.833, "median_bond_angstrom": 2.087}, "Si": {"anions_around": 4.0, "median_bond_angstrom": 1.622}}, "largest_force_left_ev_angstrom": 0.042, "structure_from_learned_potential": {"lattice_angstrom": [[12.033, 0.0, 0.0], [0.0, 12.033, 0.0], [0.0, 0.0, 12.033]], "sites_fractional": [["O", 0.4406, 0.9609, 0.2168], ["O", 0.26, 0.1679, 0.4931], ["O", 0.5869, 0.6825, 0.5296], ["O", 0.5691, 0.3063, 0.116], ["Si", 0.4943, 0.0089, 0.0958], ["Si", 0.012, 0.0612, 0.4766], ["In", 0.8933, 0.3715, 0.726], ["Si", 0.6913, 0.5362, 0.2479], ["O", 0.1993, 0.1926, 0.8968], ["O", 0.9648, 0.6181, 0.6716], ["O", 0.453, 0.1533, 0.3734], ["Si", 0.8793, 0.9081, 0.9909], ["O", 0.5009, 0.8585, 0.6201], ["O", 0.261, 0.6252, 0.0979], ["O", 0.8501, 0.1836, 0.0122], ["Si", 0.0165, 0.7072, 0.9816], ["In", 0.1214, 0.6176, 0.3765], ["O", 0.2454, 0.5843, 0.4868], ["O", 0.4046, 0.7842, 0.462], ["In", 0.0945, 0.4733, 0.136], ["O", 0.2047, 0.0385, 0.2131], ["Si", 0.1054, 0.1224, 0.2471], ["O", 0.9838, 0.6074, 0.0729], ["Si", 0.6112, 0.9346, 0.6701], ["O", 0.7322, 0.9254, 0.3277], ["O", 0.5895, 0.466, 0.9695], ["Si", 0.1964, 0.3507, 0.3542], ["O", 0.7165, 0.1983, 0.3394], ["O", 0.5958, 0.5566, 0.7337], ["O", 0.9956, 0.1872, 0.5183], ["O", 0.5999, 0.0805, 0.1409], ["O", 0.0603, 0.6563, 0.8671], ["O", 0.8121, 0.6829, 0.5182], ["Si", 0.9812, 0.3162, 0.4772], ["O", 0.245, 0.0884, 0.7035], ["O", 0.7165, 0.8951, 0.589], ["O", 0.1855, 0.5848, 0.7014], ["O", 0.9384, 0.9773, 0.8958], ["O", 0.2862, 0.8508, 0.1282], ["Si", 0.3122, 0.9772, 0.1601], ["Si", 0.9114, 0.6236, 0.1943], ["Si", 0.8484, 0.9405, 0.612], ["O", 0.4379, 0.2655, 0.5636], ["Si", 0.4017, 0.346, 0.6643], ["O", 0.6272, 0.9009, 0.7968], ["O", 0.5317, 0.9302, 0.9952], ["O", 0.6857, 0.1537, 0.8794], ["O", 0.6147, 0.7356, 0.94], ["Si", 0.0637, 0.5813, 0.7564], ["O", 0.9034, 0.9824, 0.4924], ["Si", 0.2903, 0.1721, 0.8026], ["Si", 0.2052, 0.7442, 0.1342], ["Si", 0.5332, 0.4314, 0.0843], ["O", 0.3347, 0.9777, 0.5345], ["O", 0.3651, 0.5814, 0.9045], ["O", 0.1573, 0.2376, 0.2893], ["O", 0.5227, 0.3449, 0.7353], ["Si", 0.6327, 0.432, 0.7086], ["In", 0.6799, 0.2077, 0.0428], ["O", 0.3805, 0.6686, 0.6463], ["Si", 0.3762, 0.2267, 0.4492], ["Si", 0.3108, 0.5286, 0.013], ["O", 0.9147, 0.3935, 0.5619], ["In", 0.7089, 0.5479, 0.4945], ["O", 0.3614, 0.4648, 0.6267], ["O", 0.1897, 0.4593, 0.2761], ["O", 0.0051, 0.3455, 0.0519], ["Si", 0.439, 0.9107, 0.4949], ["O", 0.9198, 0.9539, 0.11], ["O", 0.7351, 0.3811, 0.7779], ["O", 0.1043, 0.3676, 0.4533], ["Si", 0.9349, 0.71, 0.5746], ["In", 0.8859, 0.9094, 0.2628], ["O", 0.1184, 0.0105, 0.5408], ["O", 0.0335, 0.4547, 0.7938], ["In", 0.0994, 0.3258, 0.8975], ["O", 0.7279, 0.4271, 0.3277], ["O", 0.5774, 0.5135, 0.1857], ["O", 0.3056, 0.2948, 0.7411], ["O", 0.3686, 0.0542, 0.0619], ["Si", 0.2381, 0.0634, 0.5734], ["In", 0.6852, 0.7961, 0.4272], ["Si", 0.4683, 0.7262, 0.5678], ["In", 0.8595, 0.1146, 0.8443], ["In", 0.5576, 0.1684, 0.7745], ["Si", 0.928, 0.2451, 0.1012], ["O", 0.9098, 0.3084, 0.3642], ["O", 0.6568, 0.4175, 0.5763], ["O", 0.7932, 0.5644, 0.1656], ["O", 0.9165, 0.8285, 0.6408], ["In", 0.5978, 0.0763, 0.3236], ["O", 0.0136, 0.1574, 0.1565], ["O", 0.3239, 0.3374, 0.3917], ["Si", 0.7881, 0.3036, 0.3075], ["O", 0.9893, 0.5424, 0.2697], ["O", 0.5764, 0.0592, 0.6472], ["O", 0.0276, 0.7144, 0.4817], ["O", 0.3983, 0.4511, 0.0816], ["O", 0.7434, 0.9151, 0.9827], ["In", 0.5336, 0.6009, 0.8849], ["O", 0.1532, 0.7295, 0.2543], ["O", 0.1953, 0.4539, 0.9935], ["O", 0.0292, 0.0524, 0.3399], ["O", 0.6789, 0.6317, 0.3428], ["Si", 0.6308, 0.865, 0.9295], ["O", 0.8261, 0.2982, 0.1762], ["O", 0.5479, 0.9443, 0.4292], ["Si", 0.2848, 0.5748, 0.6113], ["O", 0.9042, 0.7757, 0.971], ["O", 0.8947, 0.7423, 0.2467], ["O", 0.9652, 0.2452, 0.8108], ["O", 0.1138, 0.7763, 0.0394], ["O", 0.8342, 0.0437, 0.69], ["O", 0.4106, 0.1324, 0.8425]]}, "structure_after_r2scan": {"lattice_angstrom": [[11.557, -0.004, 0.396], [-0.004, 12.25, -0.518], [0.396, -0.518, 12.292]], "sites_fractional": [["O", 0.4442, 0.9588, 0.2064], ["O", 0.2689, 0.1512, 0.4886], ["O", 0.5952, 0.6917, 0.5476], ["O", 0.5756, 0.3135, 0.0818], ["Si", 0.506, 0.005, 0.0901], ["Si", 0.9945, 0.0994, 0.4943], ["In", 0.8946, 0.3484, 0.7135], ["Si", 0.6804, 0.491, 0.2708], ["O", 0.1918, 0.2071, 0.9017], ["O", 0.962, 0.6457, 0.6881], ["O", 0.4572, 0.1917, 0.3542], ["Si", 0.8853, 0.9102, 0.9722], ["O", 0.4839, 0.8765, 0.6127], ["O", 0.2879, 0.6417, 0.0806], ["O", 0.8822, 0.1738, 0.0059], ["Si", 0.0031, 0.6924, 0.9977], ["In", 0.1582, 0.6303, 0.3745], ["O", 0.2625, 0.5781, 0.4877], ["O", 0.4117, 0.7803, 0.4579], ["In", 0.1231, 0.4518, 0.1476], ["O", 0.2151, 0.048, 0.2301], ["Si", 0.1165, 0.1403, 0.2609], ["O", 0.9398, 0.5942, 0.0606], ["Si", 0.6005, 0.9486, 0.6603], ["O", 0.6951, 0.8828, 0.3305], ["O", 0.6208, 0.4928, 0.9797], ["Si", 0.1971, 0.3649, 0.3639], ["O", 0.7274, 0.1577, 0.3448], ["O", 0.6602, 0.5266, 0.7255], ["O", 0.9536, 0.2256, 0.5408], ["O", 0.6097, 0.0792, 0.1391], ["O", 0.0624, 0.6516, 0.8802], ["O", 0.8258, 0.6746, 0.5245], ["Si", 0.9521, 0.3413, 0.4796], ["O", 0.2596, 0.104, 0.7035], ["O", 0.7125, 0.9009, 0.5789], ["O", 0.1796, 0.587, 0.699], ["O", 0.9749, 0.9726, 0.8973], ["O", 0.2709, 0.8629, 0.1099], ["Si", 0.314, 0.9806, 0.1561], ["Si", 0.902, 0.597, 0.1922], ["Si", 0.8449, 0.9498, 0.6024], ["O", 0.4298, 0.2671, 0.5714], ["Si", 0.3912, 0.3555, 0.6713], ["O", 0.6019, 0.9103, 0.7811], ["O", 0.5479, 0.915, 0.9952], ["O", 0.7026, 0.1449, 0.8895], ["O", 0.6339, 0.7361, 0.887], ["Si", 0.0533, 0.5873, 0.7605], ["O", 0.8948, 0.0064, 0.492], ["Si", 0.2922, 0.1915, 0.8056], ["Si", 0.215, 0.7463, 0.1385], ["Si", 0.5465, 0.4406, 0.0774], ["O", 0.2844, 0.9511, 0.5414], ["O", 0.387, 0.5641, 0.8855], ["O", 0.172, 0.2616, 0.2756], ["O", 0.5089, 0.3607, 0.7413], ["Si", 0.6338, 0.3989, 0.6846], ["In", 0.6992, 0.2005, 0.0507], ["O", 0.3786, 0.6803, 0.6458], ["Si", 0.3744, 0.2342, 0.455], ["Si", 0.3254, 0.5337, 0.9987], ["O", 0.8878, 0.4276, 0.5704], ["In", 0.7121, 0.5466, 0.5431], ["O", 0.3652, 0.4726, 0.6332], ["O", 0.2105, 0.4679, 0.2889], ["O", 0.0215, 0.3341, 0.0691], ["Si", 0.4114, 0.9117, 0.4974], ["O", 0.8719, 0.9642, 0.0996], ["O", 0.719, 0.3114, 0.732], ["O", 0.0825, 0.3813, 0.4486], ["Si", 0.9463, 0.716, 0.5815], ["In", 0.8177, 0.868, 0.2092], ["O", 0.0883, 0.0614, 0.5746], ["O", 0.0161, 0.4616, 0.7867], ["In", 0.0958, 0.3434, 0.8912], ["O", 0.6775, 0.3698, 0.3147], ["O", 0.5748, 0.507, 0.1955], ["O", 0.2857, 0.3133, 0.7498], ["O", 0.3786, 0.0509, 0.0613], ["Si", 0.2274, 0.0707, 0.5809], ["In", 0.7147, 0.7508, 0.4183], ["Si", 0.4677, 0.7393, 0.5667], ["In", 0.887, 0.1024, 0.8437], ["In", 0.5853, 0.1839, 0.7853], ["Si", 0.9474, 0.2277, 0.1065], ["O", 0.8852, 0.3204, 0.3707], ["O", 0.6388, 0.3982, 0.5542], ["O", 0.8038, 0.5044, 0.201], ["O", 0.9213, 0.8442, 0.623], ["In", 0.5778, 0.0715, 0.3226], ["O", 0.0275, 0.1471, 0.1664], ["O", 0.309, 0.345, 0.4268], ["Si", 0.772, 0.273, 0.3108], ["O", 0.0188, 0.562, 0.2477], ["O", 0.5777, 0.0738, 0.6524], ["O", 0.0491, 0.7055, 0.491], ["O", 0.4068, 0.459, 0.0659], ["O", 0.7601, 0.9171, 0.9208], ["In", 0.5634, 0.5881, 0.8696], ["O", 0.2018, 0.7407, 0.2671], ["O", 0.199, 0.4654, 0.9909], ["O", 0.0449, 0.1085, 0.3702], ["O", 0.6809, 0.5802, 0.3763], ["Si", 0.6363, 0.8648, 0.8946], ["O", 0.8261, 0.2606, 0.1822], ["O", 0.4962, 0.9877, 0.4387], ["Si", 0.2896, 0.5786, 0.6116], ["O", 0.9036, 0.7801, 0.9841], ["O", 0.8527, 0.714, 0.2505], ["O", 0.9716, 0.2481, 0.8062], ["O", 0.0921, 0.7465, 0.0811], ["O", 0.8323, 0.0439, 0.6975], ["O", 0.4187, 0.1706, 0.8423]]}, "run_times": ["r²SCAN and HSE06 on the channel's crystal in our DFT code (8 atoms): 8 s on 16 vCPUs (Intel Xeon).", "melt, quench and vibrations of the glass with PET-MAD, 6 runs (114 atoms): 982 to 2,433 s each on 4 vCPUs (AMD EPYC, Intel Xeon).", "r²SCAN relaxation of the glass in our DFT code, 6 runs (114 atoms): 169 to 871 s each on 16 vCPUs (AMD EPYC).", "levels of the glass in our DFT code, once with HSE06 and twice with dielectric-dependent PBE0, 6 runs (114 atoms): 224 to 429 s each on 16 vCPUs (AMD EPYC, Intel Xeon).", "melt and quench of the insulator on the channel with PET-MAD, 10 runs (294 atoms): 911 to 2,021 s each on 16 vCPUs (AMD EPYC, Intel Xeon).", "r²SCAN relaxation of the stack in our DFT code, 10 runs (390 atoms): 237 to 1,287 s each on 16 vCPUs (AMD EPYC, Intel Xeon)."]}